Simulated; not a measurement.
{"subject": "Segregation of O to the coincidence interface of Cu(111) with Ta-terminated WC-type TaN(0001)", "series": ["Guests at the coincidence interface of Cu(111) with Ta-terminated WC-type TaN(0001), in which the guest changes", "O at the interfaces of Cu (fcc), in which the other material or the faces that meet changes"], "method": "Plane-wave PAW r²SCAN, at a cutoff of 540 eV, with no spin–orbit coupling, zero-point energy or entropy. The periodic cell has 147 sites and one guest for every 0.66 nm² of the interface, 8.8 Å from its images. Its size is fixed, and its second interface, whose atoms are held, is 14.7 Å away across the Cu. The learned potential PET-MAD proposed forms at the interface from 48 starts. r²SCAN relaxed 6 of those forms, mostly the likeliest to be lowest. The perfect crystal, in a cell of 108 sites, was searched likewise. The starts had the guest both on sites and in holes, and an atom that it replaces goes to the perfect crystal. A guest beside a vacancy wasn't tried, and a large one may lie lower there. Nor was it tried on the sites of the TaN or inside that, where it may lie lower. Relaxations ran to 0.015 eV/Å, looser than the program's default, on 6 k-points with a Gaussian smearing of 0.25 eV. Each energy is a single point on 33 k-points, at a smearing of 0.15 eV, with a search for lower electronic states, extrapolated to no smearing. In those the program solves a few k-points and interpolates to the rest, which isn't its default, and the search's trials take a coarser mesh. The other cells' meshes are about as dense. The other methods are such single points on r²SCAN's lowest structures, scaled to their own volume of Cu: PBEsol (510 eV, lengths × 0.9964) and RPBE (510 eV, lengths × 1.0269). Neighbours are an element's atoms up to 1.25 times as far as its nearest. A segregation energy is a form's energy less that of the guest's lowest form in the perfect crystal, so a negative one means that the interface binds it. Whether the guest would dissolve or precipitate isn't tested.", "known_errors": "In our tests on 6 cases at interfaces, twice the area moved the lowest segregation energy by 0.04 eV on average (8% of the mean size, and at most 0.11 eV), and the change in the work of separation by 0.07 eV on average (8% of the mean size, and at most 0.18 eV). Harder searches on other potentials found a form over 0.05 eV lower, in the bulk or at the interface, in none of 20 random cases, and on the faces in 4 of 20. None of those tests had a compound wire or SiO2. ", "lab_check": "Too few measurements could be compared to pass or fail our segregation energies at interfaces. Against the only one, a loosely measured enthalpy at Al's interface with Al₂O₃, r²SCAN bound the guest too weakly, by 57% of the measured size.", "clean_interface": {"method": "r²SCAN", "surface_cells_of_wire_and_partner": [4, 3], "angle_between_their_shortest_lattice_vectors_deg": 30.0, "wire_strain_percent": 0, "partner_principal_strains_percent": [-0.6, -0.6], "wire_thickness_A": 14.7, "partner_thickness_A": 11.0, "wire_atoms_in_a_full_layer": 12, "wire_atoms_added_at_the_interface": 0, "wires_outer_layers": [{"atoms": 12, "spacing_from_the_partners_first_layer_A": 2.31}], "pairs_across_the_interface": {"Cu-N": {"shortest_A": 3.84}, "Cu-Ta": {"shortest_A": 2.54, "within_3.62_A": {"pairs_per_nm2": 54.2, "mean_A": 2.9}}}, "work_of_separation_J_m2": 3.86, "work_of_parting_one_layer_within_the_wire_J_m2": 3.1, "found_by": "learned potentials' searches over translations and the number of the wire's atoms, with the lowest forms relaxed in r²SCAN. The orientation and termination were chosen, and the interface was kept sharp."}, "in_the_perfect_crystal": [{"form": "interstitial", "r²SCAN": {"nearest_site_of_the_clean_cell_A": 1.79, "guest_to_neighbours_A": {"Cu": [1.96, 1.96, 1.96, 1.96, 1.97, 1.97]}, "guest_Voronoi_volume_A3": 7.6, "largest_move_of_the_host_A": 0.18, "guest_Bader_charge_e": -1.17}}, {"form": "in place of Cu", "r²SCAN": {"site_without_the_guest": {"neighbours": "12 Cu at a mean 2.53 Å", "Voronoi_volume_A3": 11.4}, "guest_off_that_site_A": 0.98, "guest_to_neighbours_A": {"Cu": [2.0, 2.0, 2.0, 2.01]}, "guest_Voronoi_volume_A3": 10.8, "largest_move_of_the_host_A": 0.07, "guest_Bader_charge_e": -1.06, "above_the_lowest_eV": 0.28}}], "at_the_interface": [{"form": "in place of Cu, on the plane (the roomiest site)", "such_places_per_nm2": 13.55, "r²SCAN": {"site_without_the_guest": {"neighbours": "9 Cu at a mean 2.54 Å and 3 Ta at a mean 2.93 Å", "Voronoi_volume_A3": 12.6}, "guest_off_that_site_A": 1.34, "guest_to_neighbours_A": {"Cu": [1.99], "Ta": [2.01, 2.07, 2.07], "N": [2.63]}, "guest_Voronoi_volume_A3": 11.9, "largest_move_of_the_host_A": 0.25, "guest_Bader_charge_e": -1.25, "segregation_energy_eV": -2.8}}, {"form": "interstitial, on the plane", "such_places_per_nm2": 13.55, "r²SCAN": {"nearest_site_of_the_clean_cell_A": 1.43, "guest_to_neighbours_A": {"Cu": [1.96, 2.07], "Ta": [2.04, 2.04, 2.04], "N": [2.58]}, "guest_Voronoi_volume_A3": 9.4, "largest_move_of_the_host_A": 0.56, "guest_Bader_charge_e": -1.29, "segregation_energy_eV": -2.69}}, {"form": "interstitial, 0.3 Å from the plane, towards the TaN", "such_places_per_nm2": 4.52, "r²SCAN": {"nearest_site_of_the_clean_cell_A": 1.89, "guest_to_neighbours_A": {"Ta": [2.01, 2.02, 2.02], "Cu": [2.28, 2.28, 2.29]}, "guest_Voronoi_volume_A3": 10.0, "largest_move_of_the_host_A": 0.21, "guest_Bader_charge_e": -1.32, "segregation_energy_eV": -2.09}}, {"form": "interstitial, 0.3 Å from the plane, towards the TaN", "such_places_per_nm2": 4.52, "r²SCAN": {"nearest_site_of_the_clean_cell_A": 1.88, "guest_to_neighbours_A": {"Ta": [2.01, 2.01, 2.01], "Cu": [2.28, 2.28, 2.29]}, "guest_Voronoi_volume_A3": 10.0, "largest_move_of_the_host_A": 0.21, "guest_Bader_charge_e": -1.32, "segregation_energy_eV": -2.05}}, {"form": "interstitial, 0.5 Å from the plane, towards the TaN", "such_places_per_nm2": 4.52, "r²SCAN": {"nearest_site_of_the_clean_cell_A": 1.59, "guest_to_neighbours_A": {"Cu": [1.94], "Ta": [1.96, 1.96, 1.96]}, "guest_Voronoi_volume_A3": 10.2, "largest_move_of_the_host_A": 0.35, "guest_Bader_charge_e": -1.32, "segregation_energy_eV": -1.79}}, {"form": "in place of Cu, 0.2 Å from the plane, towards the TaN", "such_places_per_nm2": 4.52, "r²SCAN": {"site_without_the_guest": {"neighbours": "9 Cu at a mean 2.54 Å and 3 Ta at a mean 2.82 Å", "Voronoi_volume_A3": 12.3}, "guest_off_that_site_A": 1.33, "guest_to_neighbours_A": {"Ta": [2.0, 2.0, 2.0], "Cu": [2.68, 2.68, 2.69, 3.06, 3.07, 3.07]}, "guest_Voronoi_volume_A3": 12.1, "largest_move_of_the_host_A": 0.1, "guest_Bader_charge_e": -1.3, "segregation_energy_eV": -1.63}}], "lowest_form": {"segregation_energy_eV": {"r²SCAN": -2.8, "PBEsol": -2.74, "RPBE": -2.71}, "agreement": "The methods agree on the sign. In r²SCAN, PBEsol and RPBE the interface binds the guest. They span 0.09 eV, or 3% of the largest."}, "cohesion": {"method": "The cell is parted between its two materials by 13 Å of vacuum, with a dipole correction, and relaxed. The change in the work of separation is the guest's energy on the faces less that in its lowest form at the interface (Rice and Wang's measure), so a positive one strengthens it and a negative one embrittles it. This is ideal brittle parting, with no plasticity, and it matters only as far as the guest gathers there. r²SCAN relaxed 5 of the potential's forms on the faces. The two materials stay joined at the cell's second interface.", "lab_check": "This sort missed its lab check, of the sign of a guest's effect on adhesion. With the guest in the lowest form that counted on either face, r²SCAN (in some cases r²SCAN+rVV10) had the right sign in 12 of 13 cases where it lowers a measured adhesion, and in 6 of 11 where it raises one (3 of 11 before we found values on oxides' faces unsound, and stopped counting them). With the guest kept on the wire's face those were 9 of 13 and 9 of 11. Most of the measurements are loose, and a bare face can be far more reactive than a real one.", "doubts": ["Some of these results are doubtful; see the notes after them."], "with_the_guest_on_the_face_of_the_wire": {"form": "added, 1.2 Å beyond the outermost plane of the face of Cu", "r²SCAN": {"guest_to_neighbours_A": {"Cu": [1.87, 1.87, 1.87]}, "largest_move_of_the_host_A": 0.14, "guest_Bader_charge_e": -1.01, "change_in_work_function_eV": 0.29, "segregation_energy_eV": -1.88}, "change_in_work_of_separation_eV_per_guest": {"r²SCAN": 0.92, "PBEsol": 0.72, "RPBE": 0.88}, "at_this_coverage": {"r²SCAN": {"J_m2": 0.22, "percent_of_the_clean_work": 5.7}}, "agreement": "The methods agree on the sign. In r²SCAN, PBEsol and RPBE it raises the work of this parting, which isn't the easiest. They span 0.20 eV, or 22% of the largest."}, "with_the_guest_on_the_face_of_the_other_material": {"form": "added, 1.2 Å beyond the outermost plane of the face of TaN", "r²SCAN": {"guest_to_neighbours_A": {"Ta": [2.05, 2.05, 2.05], "N": [2.66]}, "largest_move_of_the_host_A": 0.03, "guest_Bader_charge_e": -1.24, "change_in_work_function_eV": -0.07, "segregation_energy_eV": -5.72}, "change_in_work_of_separation_eV_per_guest": {"r²SCAN": -2.92, "PBEsol": -3.01}, "at_this_coverage": {"r²SCAN": {"J_m2": -0.7, "percent_of_the_clean_work": -18.2}}}, "notes_on_the_results": {"doubts": ["In r²SCAN, on the faces, the cell without the guest is magnetic, which may be an artefact.", "The clean Cu parts more easily within itself, so this isn't where the joint would break, and its own atoms may also gain by staying on the other face."]}}, "structure": {"about": "The lowest form at the interface, relaxed in r²SCAN, in Å, from the guest outwards. The interface is normal to z.", "cell": [[7.585, 4.379, 0.0], [-7.585, 4.379, 0.0], [0.0, 0.0, 25.724]], "atoms": "O 0.00 0.00 0.00; Cu 0.78 1.33 -1.26; Ta -0.84 -1.45 1.13; Ta 1.70 0.03 1.18; Ta -0.82 1.49 1.18; N 0.01 0.01 2.63; Cu -1.99 1.41 -1.15; Cu 2.26 -1.03 -1.15; Cu -2.96 -0.97 -1.15; Cu 0.81 -0.14 -3.23; Cu 0.66 -3.07 -1.16; Ta 1.69 2.93 1.15; Ta 1.72 -2.91 1.16; Ta -3.38 0.03 1.16; Cu -1.70 -2.97 -1.14; Cu 3.14 1.33 -1.16; Cu -0.41 3.39 -1.16; Cu -1.73 -0.10 -3.18; Cu -0.51 2.06 -3.26; N 0.01 -2.89 2.61; N -2.51 -1.44 2.61; N 2.54 -1.43 2.62; N -2.51 1.48 2.62; N 2.55 1.47 2.62; N 0.00 2.94 2.62; Cu -0.49 -2.26 -3.23; Ta -0.84 -1.45 4.04; Cu 2.02 2.09 -3.28; Ta 1.70 0.01 4.05; Ta -0.84 1.48 4.05; Cu 2.03 -2.32 -3.23; Ta 4.21 -1.47 1.13; Cu -4.32 1.25 -1.12; Cu 3.31 -0.10 -3.24; Ta 4.25 1.48 1.14; Cu 4.71 -0.62 -1.20; Cu -3.03 2.13 -3.24; Cu -3.01 -2.31 -3.23; Ta -3.36 0.01 4.04; Ta 1.69 -2.91 4.04; Ta 1.69 2.93 4.04; Cu -4.22 -0.10 -3.26; Cu -0.46 0.64 -5.29; N 0.01 0.01 5.49; Cu 0.80 -1.55 -5.30; Cu -5.49 -0.79 -1.26; N -5.05 0.01 2.62; N 5.06 0.01 2.61; Cu 2.06 0.64 -5.32; Cu -1.73 -1.53 -5.28; Ta 4.22 -1.44 4.04; Ta 4.22 1.47 4.04; Cu 0.79 2.84 -5.33; Cu -2.98 0.66 -5.30; N -2.52 -1.45 5.49; N 0.01 -2.91 5.49; N -2.52 1.47 5.49; N 2.54 -1.45 5.49; N 0.01 2.93 5.49; N 2.54 1.47 5.49; Cu -1.73 2.85 -5.31; Cu 3.32 -1.55 -5.31; Cu -0.46 -3.72 -5.32; Cu 5.89 -0.07 -3.26; Ta 6.75 0.04 1.14; Cu -4.26 -1.54 -5.31; Cu 4.59 0.65 -5.31; Ta -0.84 -1.45 6.94; Ta -0.84 1.47 6.94; Ta 1.69 0.01 6.94; Cu -0.46 -0.79 -7.36; N -5.05 0.01 5.49; N 5.06 0.01 5.49; Cu 0.81 1.40 -7.37; Cu -6.80 -0.10 -3.27; Cu -5.51 0.64 -5.31; Cu -1.71 1.40 -7.37; Cu 2.07 -0.79 -7.37; Ta -3.37 0.01 6.94; Ta 1.69 -2.91 6.94; Ta 1.69 2.93 6.94; Ta 6.75 0.01 4.04; Cu -2.98 -0.79 -7.36; Cu 0.82 -2.98 -7.37; Cu -1.72 -2.97 -7.37; Cu 3.34 1.40 -7.38; Cu -0.46 3.59 -7.38; Ta 4.22 -1.45 6.94; Ta 4.22 1.47 6.94; N 0.00 0.00 8.36; Cu -4.24 1.40 -7.38; Cu 4.60 -0.79 -7.37; N -2.52 1.46 8.36; N -2.53 -1.45 8.36; N 2.53 -1.45 8.36; N 0.01 -2.92 8.36; N 0.00 2.93 8.36; N 2.54 1.46 8.36; Cu -5.51 -0.79 -7.38; Cu 0.81 -0.04 -9.43; Cu -1.71 -0.04 -9.43; Ta 6.75 0.01 6.94; Cu -0.44 2.16 -9.44; Cu -0.44 -2.24 -9.43; N -5.06 0.00 8.36; N 5.06 0.00 8.36; Cu 2.09 2.14 -9.44; Cu 2.09 -2.22 -9.44; Ta -0.81 1.46 9.83; Ta 1.68 0.03 9.83; Ta -0.85 -1.48 9.83; Cu 3.35 -0.04 -9.44; Cu -2.97 2.14 -9.43; Cu -2.97 -2.22 -9.43; Cu -4.24 -0.04 -9.44; Ta 1.68 2.90 9.83; Ta -3.38 0.03 9.83; Ta 1.71 -2.92 9.83; Ta 4.21 -1.48 9.83; Ta 4.24 1.46 9.83; Cu 5.87 -0.04 -9.43; Cu -0.45 0.75 -11.50; Cu -6.76 -0.04 -9.44; Cu 0.83 -1.48 -11.51; Cu 2.07 0.68 -11.50; Cu -1.66 -1.49 -11.50; Cu 0.87 2.89 -11.50; Cu -2.98 0.68 -11.50; Ta 6.73 0.02 9.83; Cu -1.70 2.90 -11.51; Cu 3.40 -1.49 -11.50; Cu -0.46 -3.70 -11.50; Cu -0.33 -0.58 12.15; Cu 0.85 1.46 12.11; Cu -4.22 -1.48 -11.51; Cu 2.19 -0.88 12.15; Cu -1.86 1.47 12.15; Cu 4.61 0.75 -11.50; Cu 0.67 -2.91 12.15; Cu -2.86 -0.88 12.15; Cu -1.68 -2.92 12.11; Cu -0.33 3.50 12.15; Cu 3.20 1.47 12.15; Cu -5.50 0.75 -11.50; Cu -4.21 1.46 12.11; Cu 4.73 -0.58 12.15; Cu -5.39 -0.58 12.15"}, "run_times": ["relaxations with the learned potential PET-MAD, which propose the guest's sites, 4 runs (108 to 147 atoms): 90 to 514 s each on 16 vCPUs (AMD EPYC, Intel Xeon).", "r²SCAN relaxation, 4 runs (108 to 109 atoms): 102 to 119 s each on 8 vCPUs (AMD EPYC).", "r²SCAN single point, with a search for lower electronic states, in the DFT code, 7 runs (108 to 148 atoms): 39 to 233 s each on one H200.", "PBEsol stresses of the perfect crystal, for its lattice, in the DFT code (1 atoms): 4 s on 16 vCPUs (AMD EPYC).", "PBEsol single point, with a search for lower electronic states, in the DFT code, 7 runs (108 to 148 atoms): 24 to 91 s each on one H200.", "RPBE stresses of the perfect crystal, for its lattice, in the DFT code (1 atoms): 5 s on 16 vCPUs (AMD EPYC).", "RPBE single point, with a search for lower electronic states, in the DFT code, 7 runs (108 to 148 atoms): 30 to 123 s each on one H200.", "r²SCAN relaxation, 13 runs (147 to 148 atoms): 14 to 37 s each on one H200.", "r²SCAN single point, with a search for lower electronic states, in the DFT code, 6 runs (147 to 148 atoms): 1,255 to 2,296 s each on 16 vCPUs (AMD EPYC, Intel Xeon).", "r²SCAN relaxation, 3 runs (147 to 148 atoms): 1,020 to 1,677 s each on 16 vCPUs (AMD EPYC, Intel Xeon).", "r²SCAN single point, with a search for lower electronic states, in the DFT code (148 atoms): 10,583 s on 32 vCPUs (Intel Xeon).", "PBEsol single point, with a search for lower electronic states, in the DFT code (148 atoms): 53 s on one H100.", "RPBE single point, with a search for lower electronic states, in the DFT code (148 atoms): 130 s on one H100."]}